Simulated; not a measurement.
{"formula": "BiGa(SeO3)3", "space_group": "P2_12_12_1", "property": "electric field gradients and quadrupole couplings", "method": {"name": "r²SCAN", "program": "dft", "known_error": "In our tests on 74 crystals, 83 quadrupole couplings of various elements lay typically 10% from the measured ones, and within 25% four times in five, though small ones can be far off."}, "notes": ["The gradients are for atoms at rest. Vzz is the tensor's principal value of largest size. A coupling is the size of eQVzz/h, for the isotope's tabulated quadrupole moment Q (Stone, IAEA, INDC(NDS)-0833, 2021, and for Bi arXiv:2503.19488). A site's number counts its element's sites in the structure's order. The gradients are calculated with harder PAW data than usual, which can change the gradients at elements other than Bi by about a tenth.", "Spin–orbit coupling is left out, which can move the gradients at and beside Bi. In our tests it moved some heavy elements' by next to nothing, and Bi's in Bi₂Se₃ by over half.", "The remaining notes are on the crystal's structure and ground state.", "With spin–orbit coupling a gap in r²SCAN is usually too narrow, so it needn't be nearer the real one than the gap without."], "caution": "The crystal's structure or ground state is in some doubt; see the notes after the results.", "structure": {"cell": {"a": 7.531, "b": 8.63, "c": 12.791}, "sites": [["Bi", "4a", 0.2148, 0.209, 0.0314], ["Ga", "4a", 0.2515, 0.2256, 0.3294], ["Se", "4a", 0.0668, 0.4472, 0.8215], ["Se", "4a", 0.0756, 0.9021, 0.2777], ["Se", "4a", 0.0894, 0.4018, 0.5425], ["O", "4a", 0.039, 0.6414, 0.8264], ["O", "4a", 0.0436, 0.3976, 0.9523], ["O", "4a", 0.0552, 0.08, 0.3336], ["O", "4a", 0.084, 0.6021, 0.5474], ["O", "4a", 0.1189, 0.3784, 0.4126], ["O", "4a", 0.136, 0.8842, 0.9481], ["O", "4a", 0.141, 0.3414, 0.2063], ["O", "4a", 0.1459, 0.9006, 0.7135], ["O", "4a", 0.1689, 0.7898, 0.373]], "relaxed_in": "r²SCAN", "starting_structure": "a calculated one from the Open Quantum Materials Database"}, "values": {"sites": {"Bi": {"Vzz_1e21_V_per_m2": -27.9, "asymmetry": 0.39, "Vzz_axis": "at 42° to its shortest bond (to O)", "isotope": "209Bi", "quadrupole_coupling_size_MHz": 285, "highest_NQR_line_MHz": 46.9}, "Ga": {"Vzz_1e21_V_per_m2": -4.02, "asymmetry": 0.12, "isotope": "69Ga", "quadrupole_coupling_size_MHz": 16.6, "highest_NQR_line_MHz": 8.33}, "Se1": {"Vzz_1e21_V_per_m2": -35.1, "asymmetry": 0.14}, "Se2": {"Vzz_1e21_V_per_m2": -35.6, "asymmetry": 0.14}, "Se3": {"Vzz_1e21_V_per_m2": -34.6, "asymmetry": 0.18}, "O1": {"Vzz_1e21_V_per_m2": 13.8, "asymmetry": 0.37, "isotope": "17O", "quadrupole_coupling_size_MHz": 8.55, "highest_NQR_line_MHz": 2.5}, "O2": {"Vzz_1e21_V_per_m2": 13.5, "asymmetry": 0.4, "isotope": "17O", "quadrupole_coupling_size_MHz": 8.33, "highest_NQR_line_MHz": 2.43}, "O3": {"Vzz_1e21_V_per_m2": 14.0, "asymmetry": 0.38, "isotope": "17O", "quadrupole_coupling_size_MHz": 8.68, "highest_NQR_line_MHz": 2.54}, "O4": {"Vzz_1e21_V_per_m2": 13.8, "asymmetry": 0.43, "isotope": "17O", "quadrupole_coupling_size_MHz": 8.52, "highest_NQR_line_MHz": 2.47}, "O5": {"Vzz_1e21_V_per_m2": 14.2, "asymmetry": 0.27, "isotope": "17O", "quadrupole_coupling_size_MHz": 8.8, "highest_NQR_line_MHz": 2.6}, "O6": {"Vzz_1e21_V_per_m2": 14.0, "asymmetry": 0.38, "isotope": "17O", "quadrupole_coupling_size_MHz": 8.67, "highest_NQR_line_MHz": 2.53}, "O7": {"Vzz_1e21_V_per_m2": 12.8, "asymmetry": 0.5, "isotope": "17O", "quadrupole_coupling_size_MHz": 7.89, "highest_NQR_line_MHz": 2.27}, "O8": {"Vzz_1e21_V_per_m2": 13.8, "asymmetry": 0.33, "isotope": "17O", "quadrupole_coupling_size_MHz": 8.52, "highest_NQR_line_MHz": 2.5}, "O9": {"Vzz_1e21_V_per_m2": 14.6, "asymmetry": 0.19, "isotope": "17O", "quadrupole_coupling_size_MHz": 9.02, "highest_NQR_line_MHz": 2.69}}}, "ground_state": {"method": "r²SCAN", "program": "dft", "energy_above_hull_meV_per_atom": 0, "magnetic_order": "none"}, "notes_on_the_results": {"notes": ["By Löwdin's projections, Bi's p orbital along the axis of Vzz holds 0.55 electrons, and the two across it 0.48 each on average. These counts move charge from anions to cations, so they compare only between sites with like neighbours, and to about 0.03 electron. In our tests an imbalance of under 0.2 electron followed the gradient poorly.", "The remaining notes are on the crystal's structure and ground state.", "The ground state's band edges weren't searched for again with spin–orbit coupling, so its gap with that may be too wide.", "Without spin–orbit coupling, a wide gap in r²SCAN of an oxide of Bi is typically within about 10% of the measured edge of absorption."]}, "run_times": {"this_property": ["r²SCAN single point with electric field gradients (56 atoms, 48 k-points, 800 eV cutoff): 2.4 min on 16 vCPUs (AMD EPYC).", "r²SCAN single point (56 atoms, 48 k-points): 1.8 min on 16 vCPUs (Intel Xeon).", "Together these used 67 vCPU-minutes."]}}